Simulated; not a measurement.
{"formula": "Pb2Mn2CrO9", "space_group": "P-1", "property": "electric field gradients and quadrupole couplings", "method": {"name": "r²SCAN+U (U = 1.7 eV on Mn and 1 eV on Cr)", "program": "dft", "known_error": "In our tests on 74 crystals, none a known magnet or with a U, 83 quadrupole couplings lay typically 10% from the measured ones, but small ones can be far off, and in four salts with nearly degenerate d orbitals Fe's Mössbauer splittings were mostly 1.6 to 3 times too large."}, "notes": ["The gradients are for atoms at rest. Vzz is the tensor's principal value of largest size. A coupling is the size of eQVzz/h, for the isotope's tabulated quadrupole moment Q (Stone, IAEA, INDC(NDS)-0833, 2021). A site's number counts its element's sites in the structure's order.", "Spin–orbit coupling is left out, which can move the gradients at and beside Pb. In our tests it moved some heavy elements' by next to nothing, and Bi's in Bi₂Se₃ by over half.", "We haven't compared a gradient at Pb1 and Pb2 with measurement, so the known error doesn't cover it.", "The gradients are those of the magnetic state, whose order, uneven filling of the orbitals or slight distortion can give a site a gradient or an asymmetry that the structure's symmetry forbids. Where it makes a site's atoms differ, the largest is given. An NQR line leaves out the hyperfine field of that order, which would split it.", "The remaining notes are on the crystal's structure and ground state.", "In our tests on oxides, the gap in r²SCAN with a U missed measured ones by 0.5 eV on average, and was about as often too wide as too narrow.", "r²SCAN+U can choose the wrong magnetic order, or give one to a crystal that really has none."], "caution": "Some of these results are doubtful; see the notes after them.", "structure": {"cell": {"a": 5.018, "b": 7.582, "c": 10.391, "alpha": 91.49, "beta": 98.96, "gamma": 109.28}, "sites": [["Pb", "2i", -0.0114, 0.1072, 0.3231], ["Pb", "2i", 0.4004, 0.4626, 0.7613], ["Mn", "2i", 0.0983, 0.6955, -0.0015], ["Mn", "2i", 0.3034, 0.1055, 0.0065], ["Cr", "2i", 0.3115, 0.7348, 0.4511], ["O", "2i", 0.0509, 0.8268, 0.4353], ["O", "2i", 0.0548, 0.9066, 0.0958], ["O", "2i", 0.0792, 0.4859, 0.8963], ["O", "2i", 0.1906, 0.5146, 0.3946], ["O", "2i", 0.2412, 0.2867, 0.1091], ["O", "2i", 0.3295, 0.8904, 0.9028], ["O", "2i", 0.4528, 0.1525, 0.6347], ["O", "2i", 0.4546, 0.7618, 0.6088], ["O", "2i", 0.4677, 0.7283, 0.0897]], "relaxed_in": "r²SCAN+U (U = 1.7 eV on Mn and 1 eV on Cr)", "starting_structure": "a measured one from the Crystallography Open Database"}, "values": {"sites": {"Pb1": {"Vzz_1e21_V_per_m2": 14.0, "asymmetry": 0.65}, "Pb2": {"Vzz_1e21_V_per_m2": -19.4, "asymmetry": 0.21}, "Mn1": {"Vzz_1e21_V_per_m2": 1.73, "asymmetry": 0.3, "Vzz_axis": "at 48° to its shortest bond (to O)", "isotope": "55Mn", "quadrupole_coupling_size_MHz": 13.8, "highest_NQR_line_MHz": 4.07}, "Mn2": {"Vzz_1e21_V_per_m2": 2.57, "asymmetry": 0.62, "Vzz_axis": "at 77° to its shortest bond (to O)", "isotope": "55Mn", "quadrupole_coupling_size_MHz": 20.5, "highest_NQR_line_MHz": 5.78}, "Cr": {"Vzz_1e21_V_per_m2": -1.6, "asymmetry": 0.75, "isotope": "53Cr", "quadrupole_coupling_size_MHz": 5.79, "highest_NQR_line_MHz": 3.16}, "O1": {"Vzz_1e21_V_per_m2": 3.25, "asymmetry": 0.94, "isotope": "17O", "quadrupole_coupling_size_MHz": 2.01, "highest_NQR_line_MHz": 0.538}, "O2": {"Vzz_1e21_V_per_m2": -2.42, "asymmetry": 0.8, "isotope": "17O", "quadrupole_coupling_size_MHz": 1.5, "highest_NQR_line_MHz": 0.409}, "O3": {"Vzz_1e21_V_per_m2": -9.23, "asymmetry": 0.06, "isotope": "17O", "quadrupole_coupling_size_MHz": 5.71, "highest_NQR_line_MHz": 1.71}, "O4": {"Vzz_1e21_V_per_m2": 3.07, "asymmetry": 0.33, "isotope": "17O", "quadrupole_coupling_size_MHz": 1.9, "highest_NQR_line_MHz": 0.559}, "O5": {"Vzz_1e21_V_per_m2": -7.62, "asymmetry": 0.27, "isotope": "17O", "quadrupole_coupling_size_MHz": 4.72, "highest_NQR_line_MHz": 1.39}, "O6": {"Vzz_1e21_V_per_m2": -2.31, "asymmetry": 0.61, "isotope": "17O", "quadrupole_coupling_size_MHz": 1.43, "highest_NQR_line_MHz": 0.404}, "O7": {"Vzz_1e21_V_per_m2": 3.48, "asymmetry": 0.18, "isotope": "17O", "quadrupole_coupling_size_MHz": 2.15, "highest_NQR_line_MHz": 0.641}, "O8": {"Vzz_1e21_V_per_m2": -3.11, "asymmetry": 0.89, "isotope": "17O", "quadrupole_coupling_size_MHz": 1.93, "highest_NQR_line_MHz": 0.519}, "O9": {"Vzz_1e21_V_per_m2": -9.75, "asymmetry": 0.16, "isotope": "17O", "quadrupole_coupling_size_MHz": 6.03, "highest_NQR_line_MHz": 1.8}}}, "ground_state": {"method": "r²SCAN+U", "program": "dft", "energy_above_hull_meV_per_atom": 0, "magnetic_order": "ferromagnetic", "kind_of_order_is_decided_in_this_method": false}, "notes_on_the_results": {"notes": ["By Löwdin's projections, Mn1's d orbitals hold 4.98 electrons, and dxy + dx²−y² − (dxz + dyz)/2 − dz² is +0.01, with z along the axis of Vzz; Mn2's d orbitals hold 4.98 electrons, and dxy + dx²−y² − (dxz + dyz)/2 − dz² is +0.02, with z along the axis of Vzz. These counts move charge from anions to cations, so they compare only between sites with like neighbours, and to about 0.03 electron. A positive imbalance makes Vzz more positive, but uneven p orbitals, which aren't counted, often outweigh it.", "Where the asymmetry is near 1, Vzz's sign and axis say little.", "The remaining notes are on the crystal's structure and ground state.", "The magnetic order is undecided, since the lowest states are too close to rank with confidence.", "The gap depends on the order: in r²SCAN+U and on the same k-points, another state, with opposed spins and no net moment, has a gap that is 0.27 eV wider."]}, "run_times": {"this_property": ["r²SCAN+U single point with electric field gradients (28 atoms, 112 k-points, spin-polarised): 80 s on 16 vCPUs (AMD EPYC).", "r²SCAN+U single point (28 atoms, 112 k-points, spin-polarised): 1.8 min on 16 vCPUs (AMD EPYC).", "Together these used 50 vCPU-minutes."]}}